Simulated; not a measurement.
{"material": "amorphous SiO₂/largely crystalline HfO₂ with an oxide layer of 50% Ga and 50% Ti", "family": "dipole layers between amorphous silica and largely crystalline hafnia", "design": {"dopant": "Ga", "codopant": "Ti", "share": 50}, "added_cations_1e14_per_cm2": {"Ga": 3.63, "Ti": 3.63}, "method": "Learned potentials made this structure. NEP89 quenched the two films, and PET-MAD relaxed them, and then, with every mass set to 25 u, melted the middle of the stack at 5000 K, held it at 3200 K for 4.5 ps, cooled it to 1400 K in 9 ps and then to 100 K, and relaxed it. r²SCAN at 500 eV (PAW, Γ point, dipole correction) then relaxed it for up to 12 steps, towards 0.12 eV/Å. Atoms tagged 0 stayed where the potentials put them, and those tagged 2 moved as one body. The undoped stacks' and crystalline oxides' values were calculated beforehand in the DFT code, with the same PAW files. A threshold shift is the vacuum step of a blank, which is the same stack with a layer of HfO₂, less this stack's.", "check_against_measurements": "This method missed its check: for six elements, differences between mean shifts were 0.32 V off, where 0.25 was allowed and predicting no change gives 0.44. That supports a large change's direction, and not its size. The other quantities are unchecked. No measured shift was compared for Ga. Measured with Ti alone, in other stacks: about +0.25 V for 1 nm of its oxide (Maeng et al., Applied Physics Letters 96, 082905, 2010).", "limits": "There is no silicon channel, gate metal or fixed charge, and the layer was put at the interface by hand. The potentials have no explicit long-range electrostatics. PET-MAD's energies favour large dipoles more than r²SCAN's do, so it probably exaggerates differences between layers. The slab's free faces can set its gap. The melt's height is fixed by an assumed volume for each oxide, which the added thickness mostly repeats.", "note": "This is one small glass. Its step scatters from glass to glass by 0.6 to 1.2 V, depending on the layer, so only the mean of many is a prediction. A state's shares are as the DFT code divides it among the atoms, and another division would give other shares.", "zero_of_the_shifts": "The blank only adds HfO₂ to HfO₂, which should shift nothing, yet its vacuum step lies 0.26 ± 0.05 V from that of the stack with no layer, for an unknown cause. So the zero of these shifts is unsure by about that much, and those from the blank were mostly more negative than the measured ones.", "threshold_shift_of_all_cells_V": {"mean": 0.102, "standard_error": 0.063, "cells": 127, "mean_from_the_stack_with_no_layer": 0.364}, "r2SCAN": {"vacuum_step_hafnia_less_silica_eV": -1.262, "slab_gap_eV": 3.604, "highest_filled_state_shares": {"O": 0.95, "Si": 0.0, "Hf": 0.04, "Ga": 0.0, "Ti": 0.01}, "lowest_empty_state_shares": {"O": 0.22, "Si": 0.01, "Hf": 0.06, "Ga": 0.01, "Ti": 0.7}, "threshold_shift_V": -0.33, "largest_force_left_eV_per_angstrom": 0.114, "dopants": {"Ga": {"effective_coordination_number": 4.18, "oxygen_bond_angstrom": 1.853, "share_of_its_oxygens_on_Si": 0.13, "share_of_its_oxygens_on_Hf": 0.67}, "Ti": {"effective_coordination_number": 4.2, "oxygen_bond_angstrom": 1.855, "share_of_its_oxygens_on_Si": 0.11, "share_of_its_oxygens_on_Hf": 0.78}}, "Si_O_Si_bridges": 46, "oxygens_on_one_Si": 4, "O_O_bonds": 0}, "structure_from_the_learned_potentials": {"cell_angstrom": [10.5, 10.5, 29.0], "elements": "O O O Si O O Si O O Si Si Si O O Si Si O Si O Si O Si Si Si O O Si O Si O O O Si Si O O Si O O Si O O Si O O O O O O O O O O Si O Si Si O O Si O O O O O O O O Si O O O O O O O Hf Hf Hf Hf Hf Hf O Hf O Hf O O O O Hf O Hf O O O Hf O O Hf O O O O O O Hf Hf O O O O Hf Hf O O O O O O O O O O Hf O O O O O Hf Hf Hf Hf O Hf O Hf O O O O O Hf Ga O O Ga Ti Ga O O Ti O O O Ti O O O O O Ga Ti O O", "tags": "1001000010000011101111011111001000101000010000101111001100011000011101012112222121111112122211222211221111112121212121112122212122112222121212211111111111111111111111", "positions_angstrom": [[1.218, 10.274, 12.884], [1.394, 6.51, 7.577], [8.62, 4.161, 5.32], [0.413, 6.206, 11.027], [8.257, 10.079, 8.86], [5.277, 7.773, 5.792], [3.845, 8.242, 6.36], [9.301, 0.424, 6.758], [5.015, 8.34, 10.33], [4.896, 7.31, 9.07], [1.675, 0.043, 8.946], [8.517, 4.153, 8.448], [9.757, 8.275, 7.491], [2.667, 0.768, 7.908], [8.372, 10.014, 10.522], [6.914, 2.219, 11.22], [5.586, 2.257, 12.155], [6.628, 7.547, 6.646], [4.354, 5.918, 9.75], [2.554, 0.065, 12.028], [4.015, 2.179, 10.038], [7.533, 7.668, 12.52], [4.367, 3.67, 6.363], [4.641, 8.21, 11.919], [9.855, 10.292, 11.099], [10.008, 4.862, 11.233], [8.386, 4.849, 11.284], [0.097, 6.994, 12.402], [2.022, 5.938, 6.195], [6.277, 7.185, 8.213], [7.976, 8.598, 11.255], [3.202, 4.806, 6.228], [3.911, 0.792, 6.898], [8.727, 9.536, 7.409], [6.507, 2.611, 9.694], [3.847, 7.892, 7.964], [10.215, 0.384, 12.593], [3.892, 2.138, 5.94], [4.679, 3.568, 7.952], [0.535, 7.675, 8.298], [0.061, 2.708, 6.489], [7.883, 3.39, 11.811], [7.195, 4.681, 5.99], [7.486, 8.92, 6.578], [1.434, 8.998, 8.542], [0.747, 5.16, 5.478], [0.878, 7.224, 14.921], [3.81, 9.864, 6.117], [0.014, 7.086, 9.726], [7.455, 0.708, 11.154], [0.96, 4.226, 17.8], [3.086, 1.571, 12.401], [7.202, 4.192, 7.528], [10.064, 4.243, 6.14], [5.998, 8.115, 12.805], [3.501, 5.611, 11.118], [5.148, 2.332, 8.881], [7.341, 6.294, 5.929], [0.371, 0.977, 8.744], [4.081, 2.561, 11.61], [2.246, 0.017, 10.446], [2.702, 7.331, 5.605], [9.688, 4.899, 7.591], [8.979, 2.593, 8.565], [5.714, 4.137, 5.512], [1.929, 5.711, 10.824], [3.798, 4.157, 11.778], [8.021, 4.964, 9.728], [9.943, 1.676, 7.613], [3.888, 6.784, 12.175], [5.21, 1.019, 7.894], [3.717, 9.459, 12.382], [9.991, 0.84, 23.68], [8.318, 7.65, 14.011], [1.453, 9.693, 18.122], [1.242, 3.233, 21.664], [2.994, 4.65, 22.145], [1.241, 1.987, 23.252], [8.247, 7.232, 23.255], [9.916, 5.7, 18.211], [6.494, 4.651, 22.145], [8.405, 3.094, 19.527], [1.548, 1.734, 17.722], [1.232, 8.191, 19.507], [3.716, 7.276, 16.206], [1.376, 3.158, 19.51], [8.083, 1.284, 18.747], [8.253, 8.481, 21.673], [9.112, 10.489, 13.714], [1.243, 5.76, 21.865], [9.994, 9.896, 22.158], [1.245, 8.482, 21.672], [6.661, 0.088, 18.208], [6.109, 8.58, 15.654], [9.997, 8.528, 23.634], [2.993, 8.53, 23.628], [8.243, 1.985, 23.25], [2.991, 3.283, 23.62], [3.075, 7.238, 19.588], [7.975, 7.982, 19.615], [9.992, 3.281, 23.625], [4.742, 0.512, 21.861], [2.963, 4.404, 20.069], [9.99, 9.631, 19.884], [6.58, 9.716, 20.035], [4.77, 9.254, 18.098], [7.643, 7.414, 16.319], [4.63, 4.837, 16.171], [4.745, 5.764, 21.857], [2.571, 5.004, 15.864], [6.49, 3.282, 23.616], [4.676, 4.642, 18.021], [2.991, 9.898, 22.154], [10.288, 0.448, 18.332], [2.998, 6.088, 23.673], [6.56, 3.86, 19.958], [8.245, 0.508, 21.866], [9.959, 4.47, 19.946], [0.845, 2.906, 15.036], [10.244, 1.978, 19.672], [2.992, 0.842, 23.676], [9.938, 7.104, 19.72], [1.24, 0.51, 21.867], [4.74, 3.238, 21.662], [6.492, 9.899, 22.153], [8.608, 3.94, 17.632], [6.494, 6.088, 23.672], [6.506, 5.83, 15.818], [8.248, 3.233, 21.664], [8.245, 5.761, 21.861], [3.147, 0.399, 18.357], [7.971, 4.262, 15.768], [4.741, 1.988, 23.246], [4.746, 7.234, 23.251], [9.993, 6.086, 23.677], [9.994, 4.648, 22.15], [8.54, 2.534, 14.873], [1.244, 7.233, 23.256], [7.785, 8.941, 17.783], [6.496, 8.53, 23.625], [3.114, 9.733, 20.045], [4.744, 8.486, 21.669], [6.49, 0.841, 23.674], [4.63, 3.337, 19.52], [10.0, 3.054, 13.797], [7.672, 6.099, 12.04], [3.066, 1.937, 19.671], [1.962, 6.696, 16.268], [1.849, 3.261, 16.37], [5.162, 1.74, 16.183], [3.868, 0.166, 16.217], [9.366, 4.779, 14.007], [4.519, 8.909, 16.255], [5.11, 1.569, 18.205], [6.724, 0.675, 16.137], [0.986, 6.965, 17.789], [9.973, 6.6, 14.097], [6.093, 3.387, 15.773], [9.517, 0.229, 16.598], [10.348, 1.991, 12.432], [6.112, 7.18, 19.772], [3.682, 2.876, 16.042], [8.433, 0.729, 15.257], [4.585, 8.145, 19.768], [8.022, 6.52, 18.155], [9.231, 6.116, 16.058]]}, "structure_after_r2SCAN": {"cell_angstrom": [10.5, 10.5, 29.0], "elements": "O O O Si O O Si O O Si Si Si O O Si Si O Si O Si O Si Si Si O O Si O Si O O O Si Si O O Si O O Si O O Si O O O O O O O O O O Si O Si Si O O Si O O O O O O O O Si O O O O O O O Hf Hf Hf Hf Hf Hf O Hf O Hf O O O O Hf O Hf O O O Hf O O Hf O O O O O O Hf Hf O O O O Hf Hf O O O O O O O O O O Hf O O O O O Hf Hf Hf Hf O Hf O Hf O O O O O Hf Ga O O Ga Ti Ga O O Ti O O O Ti O O O O O Ga Ti O O", "tags": "1001000010000011101111011111001000101000010000101111001100011000011101012112222121111112122211222211221111112121212121112122212122112222121212211111111111111111111111", "positions_angstrom": [[1.277, 10.34, 12.842], [1.394, 6.51, 7.577], [8.62, 4.161, 5.32], [0.518, 6.189, 10.936], [8.257, 10.079, 8.86], [5.277, 7.773, 5.792], [3.845, 8.242, 6.36], [9.301, 0.424, 6.758], [5.018, 8.354, 10.312], [4.896, 7.31, 9.07], [1.675, 0.043, 8.946], [8.517, 4.153, 8.448], [9.757, 8.275, 7.491], [2.667, 0.768, 7.908], [8.432, 10.083, 10.499], [6.964, 2.267, 11.2], [5.654, 2.293, 12.157], [6.628, 7.547, 6.646], [4.424, 5.902, 9.741], [2.631, 0.077, 12.008], [4.042, 2.185, 10.052], [7.643, 7.74, 12.448], [4.367, 3.67, 6.363], [4.689, 8.21, 11.904], [9.918, 10.407, 11.036], [10.074, 4.892, 11.235], [8.448, 4.895, 11.269], [0.391, 7.127, 12.223], [2.022, 5.938, 6.195], [6.277, 7.185, 8.213], [8.049, 8.646, 11.17], [3.202, 4.806, 6.228], [3.911, 0.792, 6.898], [8.727, 9.536, 7.409], [6.516, 2.643, 9.681], [3.847, 7.892, 7.964], [10.34, 0.557, 12.487], [3.892, 2.138, 5.94], [4.679, 3.568, 7.952], [0.535, 7.675, 8.298], [0.061, 2.708, 6.489], [7.942, 3.436, 11.785], [7.195, 4.681, 5.99], [7.486, 8.92, 6.578], [1.434, 8.998, 8.542], [0.747, 5.16, 5.478], [1.282, 7.687, 14.646], [3.81, 9.864, 6.117], [0.001, 7.035, 9.673], [7.499, 0.757, 11.134], [1.452, 4.76, 17.493], [3.174, 1.567, 12.405], [7.202, 4.192, 7.528], [10.064, 4.243, 6.14], [6.079, 8.098, 12.746], [3.556, 5.6, 11.09], [5.148, 2.332, 8.881], [7.341, 6.294, 5.929], [0.371, 0.977, 8.744], [4.144, 2.576, 11.619], [2.302, 0.02, 10.428], [2.702, 7.331, 5.605], [9.688, 4.899, 7.591], [8.979, 2.593, 8.565], [5.714, 4.137, 5.512], [2.003, 5.634, 10.696], [3.865, 4.169, 11.78], [8.074, 5.003, 9.719], [9.943, 1.676, 7.613], [3.904, 6.798, 12.138], [5.21, 1.019, 7.894], [3.787, 9.469, 12.384], [10.525, 1.383, 23.396], [8.582, 7.879, 13.811], [1.975, 10.234, 17.834], [1.776, 3.776, 21.38], [3.528, 5.194, 21.861], [1.776, 2.531, 22.968], [8.782, 7.776, 22.971], [10.44, 6.232, 17.954], [7.028, 5.195, 21.86], [8.935, 3.612, 19.262], [2.052, 2.282, 17.421], [1.76, 8.736, 19.22], [4.147, 7.919, 15.884], [1.895, 3.706, 19.222], [8.6, 1.822, 18.45], [8.787, 9.025, 21.388], [9.203, 10.729, 13.58], [1.778, 6.304, 21.581], [10.529, 10.44, 21.874], [1.779, 9.026, 21.388], [7.158, 0.616, 17.972], [6.613, 9.045, 15.381], [10.532, 9.072, 23.35], [3.527, 9.074, 23.344], [8.777, 2.529, 22.966], [3.526, 3.826, 23.336], [3.597, 7.776, 19.303], [8.517, 8.526, 19.344], [10.526, 3.825, 23.341], [5.277, 1.056, 21.577], [3.484, 4.935, 19.78], [10.508, 10.168, 19.589], [7.107, 10.258, 19.776], [5.279, 9.798, 17.81], [8.092, 7.874, 16.102], [5.126, 5.317, 15.896], [5.279, 6.308, 21.573], [3.08, 5.556, 15.584], [7.025, 3.825, 23.332], [5.184, 5.167, 17.744], [3.525, 10.442, 21.87], [10.809, 0.989, 18.045], [3.532, 6.631, 23.389], [7.086, 4.383, 19.68], [8.779, 1.052, 21.582], [10.498, 5.005, 19.672], [1.395, 3.413, 14.682], [10.772, 2.512, 19.396], [3.527, 1.386, 23.392], [10.479, 7.645, 19.455], [1.775, 1.054, 21.583], [5.275, 3.782, 21.377], [7.027, 10.443, 21.869], [9.131, 4.453, 17.399], [7.029, 6.632, 23.388], [6.984, 6.276, 15.649], [8.783, 3.776, 21.38], [8.78, 6.305, 21.577], [3.644, 0.942, 18.07], [8.456, 4.695, 15.551], [5.276, 2.532, 22.962], [5.28, 7.778, 22.967], [10.528, 6.63, 23.393], [10.529, 5.191, 21.865], [9.03, 2.915, 14.773], [1.779, 7.777, 22.972], [8.255, 9.453, 17.514], [7.03, 9.074, 23.341], [3.638, 10.274, 19.76], [5.278, 9.03, 21.385], [7.025, 1.385, 23.39], [5.156, 3.868, 19.24], [10.424, 3.369, 13.601], [7.756, 6.15, 12.031], [3.566, 2.472, 19.382], [2.441, 7.248, 15.961], [2.335, 3.801, 16.069], [5.617, 2.239, 15.912], [4.334, 0.727, 15.942], [9.778, 5.116, 13.872], [5.032, 9.483, 15.952], [5.622, 2.111, 17.951], [7.114, 1.104, 15.911], [1.497, 7.51, 17.501], [10.345, 6.968, 13.954], [6.569, 3.843, 15.496], [10.021, 0.673, 16.338], [10.582, 2.15, 12.309], [6.633, 7.735, 19.491], [4.161, 3.405, 15.799], [8.795, 1.119, 15.102], [5.105, 8.689, 19.48], [8.541, 7.03, 17.94], [9.705, 6.58, 15.846]]}, "run_times": ["melt and quench of 2 cells with the learned potential PET-MAD, 64 runs (166 atoms): 3,446 to 5,649 s each on 4 vCPUs (AMD EPYC).", "r²SCAN relaxation, 128 runs (166 atoms): 92 to 744 s each on 16 vCPUs (AMD EPYC, Intel Xeon).", "HSE06 single point, 4 runs (166 atoms): 446 to 1,304 s each on 16 vCPUs (AMD EPYC, Intel Xeon)."]}